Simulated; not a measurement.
{"step": "TiCp(NH)Cl2* + H* → TiCp(NH)Cl* + HCl*", "abbreviations": {"Cp": "cyclopentadienyl, C5H5"}, "face": "TiN(100)", "about": "Part of a network of reactions for the thermal atomic layer deposition of TiN on itself. The slab was cut from the crystal at rev-vdW-DF2's lattice (a = 4.230 Å), and is 6.4 Å thick, with its lowest 50% of atoms held and N and Ti outermost. In rev-vdW-DF2 it had the lowest surface energy of 6 endings with the film's own formula, of 6 low-index faces that aren't polar, each in its smallest cell. In rev-vdW-DF2's tests of this slab with Cl, CO and an adatom, a finer k-mesh than the energies' moved an energy of adsorption by up to 0.03 eV (1.4%), a wider cell (where the site was the same) by 0.010 eV (0.5%), and more held layers by 0.12 eV (6.2%), where the percentages are of those energies' mean size. Its low work function can bring the program's warning of density in the vacuum, but 7.5 Å more vacuum moved the energies of NH₃, NH₂ and Br by under 0.001 eV (0.1% of their binding). Vibrations are taken on a rigid slab, so by the reduced mass the stretch of a bond to one of its N, other than H's, can be a quarter or more too low.", "method": "Plane-wave PAW DFT in our DFT code. rev-vdW-DF2 made the structures and vibrations, from starts that learned potentials proposed, and r²SCAN+rVV10, optB88-vdW and RPBE are single points on those structures. optB88-vdW is close kin to rev-vdW-DF2, so their agreement shows little, and RPBE has no dispersion, so it binds large fragments too weakly. A star marks what is adsorbed. Each fragment is alone in its cell on a clean face, where a film that grows is crowded and rough. Energies are electronic, with no zero-point energy unless they say so. The slab is Ti48N48, with its lowest 48 atoms held, in a cell of 1.07 nm² by 25 Å, with a dipole correction. Its k-mesh is 2×2 shifted for structures and 3×3 for energies, which are extrapolated from a Gaussian smearing of 0.2 eV. Each energy had a search for lower electronic states. rev-vdW-DF2's also tested for a magnet, and the other methods have spin only where it found one. Reactants and products are each at their lowest found, and apart, from runs that aren't among those timed here.", "search": "The learned potential PET-MAD began 36 scans and 80 guesses with the bonds half made, and refined the lowest.", "known_errors": ["Against 9 binding energies of H, O and small molecules on Ru, Rh and Ir, derived from measurements, the mean absolute error was 0.33 eV (29% of the mean size) in rev-vdW-DF2, 0.49 (43%) in r²SCAN+rVV10, 0.33 (29%) in optB88-vdW and 0.29 (25%) in RPBE. In rev-vdW-DF2, all of them were too strong. RPBE's error is mostly that of NH₃ and two alkanes, which it binds too weakly or not at all. In rev-vdW-DF2, 7 differences between them of over 0.2 eV (0.61 on average) were 25% off, and 100% had the right sign. So rev-vdW-DF2 missed our pass mark (0.2 eV and 25%, with differences under 50% off and 85% right in sign). Trends between faces are barely tested. No measured case had a halogen, a precursor or a large ligand, or was on Mo or a compound.", "In all 26 whole reactions that were checked against tabulated enthalpies (of metal halides, carbonyls and RuO₄), all four methods put the way from the gaseous precursor to the film too far uphill, by a mean 1.6 to 1.9 eV a molecule (47% to 57% of the mean size). Their spread doesn't show this error, and how it's shared among the steps is unknown.", "A random 162 steps were searched again on PET-MAD alone, about three times as hard and from another seed. In rev-vdW-DF2 its top was over 0.1 eV lower (about 14% of a typical barrier) in 24, and that much higher in 11. Only 10 of the lower ones were converged saddles that lead to the products, and those were at most 0.5 eV lower.", "As a test of the program alone, VASP made r²SCAN+rVV10 single points on the same structures for 1099 steps of smaller fragments without spin. Its barriers differed from our DFT code's by a mean 0.004 eV (0.6% of their mean size), and by at most 0.03."], "outcome": "Its barrier is unknown, which doesn't show that the step is slow. The search with the potential found no path from these reactants to these products.", "notes": ["HCl* has no energy, as it relaxed to Cl* + H*."], "run_times": ["a search for a fragment's poses with the learned potential PET-MAD (111 atoms): 649 s on 16 vCPUs (AMD EPYC).", "a search for a step's saddles with the learned potential PET-MAD (112 atoms): 4,276 s on 16 vCPUs (Intel Xeon)."]}